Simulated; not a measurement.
{"formula": "Ba4TeSeI2", "space_group": "P2/m", "property": "Bader charges", "method": {"name": "r²SCAN+rVV10, with Bader's analysis of the density", "program": "our DFT code", "known_error": "In our tests on over 100 crystals, our DFT code's and VASP's mean charges of an element differed by 0.01 e in the median, and by about 0.3 e at most, in perchlorates, where our DFT code's match a calculation with all the electrons."}, "notes": ["Sites are numbered by element in the order of the structure's list, and are given only where an element's atoms differ by 0.05 e or more.", "A Bader charge is not an oxidation state: in a salt it's usually smaller, and in an alloy it also counts how the atoms share the space.", "Our own script averages the atoms' charges, and gives any maximum of the density on a bond between two like atoms of a non-metal or metalloid to those atoms.", "Electrons between the atoms, as in an electride, count as an atom's unless the density has a maximum there.", "The values leave out spin–orbit coupling."], "values": {"mean_charges_e": {"Ba": 1.27, "Te": -1.55, "Se": -1.58, "I": -0.96}, "charges_of_unlike_sites_e": {"I1": -0.94, "I2": -0.99}, "mean_basin_volumes_Å3": {"Ba": 30.6, "Te": 52.9, "Se": 43.7, "I": 52.3}}, "structure": {"cell": {"a": 8.386, "b": 4.833, "c": 8.462, "beta": 109.23}, "sites": [["Ba", "2m", 0.2704, 0, 0.7788], ["Ba", "2n", 0.2543, 0.5, 0.2289], ["Te", "1a", 0, 0, 0], ["Se", "1e", 0.5, 0.5, 0], ["I", "1f", 0, 0.5, 0.5], ["I", "1g", 0.5, 0, 0.5]], "relaxed_in": "r²SCAN+rVV10", "starting_structure": "a calculated one from the Alexandria database"}, "ground_state": {"method": "r²SCAN+rVV10", "program": "our DFT code", "energy_above_hull_meV_per_atom": 6, "magnetic_order": "none"}, "run_times": {"this_property": ["Our DFT code, r²SCAN+rVV10 single point with Bader charges (8 atoms, 250 k-points): 28 s on 16 vCPUs (Intel Xeon)."]}}